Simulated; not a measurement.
{"formula": "Yb2GeSe4", "space_group": "P2_1/m", "property": "magnetic moments under pressure", "method": {"name": "r²SCAN+rVV10, from cells of slightly less and more volume with the shape and atoms relaxed, at 0 K", "program": "dft", "known_error": "In our tests of r²SCAN on three strongly magnetic metals, the net moment's fall with pressure was within 12% of the measured one in two of them, but three times too small in YFe₂, and in 29 crystals whose d ln m/d ln V was 1 or more, another meta-GGA found no magnetic order in half, and typically differed by a factor of two in the rest."}, "notes": ["The values leave out spin–orbit coupling.", "The remaining notes are on the crystal's structure and ground state.", "A real form can lie above another if it is made at high pressure or temperature. DFT can also misrank two forms, as r²SCAN puts rutile above anatase, and hcp Co above bcc.", "r²SCAN binds trivalent Yb too weakly, by about 0.6 eV for each Yb atom beyond its usual error, and divalent YbCl₂ by 0.4, in our tests against measurement."], "caution": "Some of these results are doubtful; see the notes after them.", "values": {"log_moment_slope_with_log_volume": null, "hydrostatic_bulk_modulus_GPa": 37.5}, "structure": {"cell": {"a": 6.727, "b": 6.869, "c": 7.846, "beta": 106.76}, "sites": [["Yb", "2e", 0.2403, 0.25, 0.0635], ["Yb", "2e", 0.2203, 0.25, 0.5512], ["Ge", "2e", 0.7483, 0.25, 0.1854], ["Se", "2e", 0.5725, 0.25, 0.4076], ["Se", "2e", 0.5642, 0.25, 0.8768], ["Se", "4f", -0.0028, 0.5062, 0.246]], "relaxed_in": "r²SCAN+rVV10", "starting_structure": "a calculated one from the Materials Project"}, "ground_state": {"method": "r²SCAN+rVV10", "program": "dft", "energy_above_hull_meV_per_atom": 135, "magnetic_order": "ferromagnetic", "kind_of_order_is_decided_in_this_method": false}, "notes_on_the_results": {"notes": ["With 2% less and more volume (steps of 0.02 in ln V), and the shape and atoms relaxed, in the same magnetic order, the pressure changes by +0.78 and −0.72 GPa, which is a bulk modulus of 37.5 GPa. Each 1% of volume changes a by 0.35%, b by 0.45% and c by 0.21%, and the angles too.", "The moments are too weak for a slope, at 0.017 μB per atom. From the squeezed cell to the stretched one, the integral of the spin density's size is 0.018, 0.017 and 0.019 μB per atom.", "Its elastic constants didn't settle whether the structure is mechanically stable, and these results are for it with its symmetry kept.", "The remaining notes are on the crystal's structure and ground state.", "Another structure of this formula, one built by analogy with a form of Sr₂GeSe₄, in space group Ama2, lies 45 meV per atom below the crystal.", "The magnetic order is undecided, since no order with opposed spins was tried. DFT often gives a metal weak moments that the real one lacks, so this one's may not be real.", "r²SCAN puts ytterbium's filled 4f states too high, which often closes a gap, and then makes its magnetic order unreliable. In that functional the crystal's electrons nearly fill whole bands, so the real one may well be a semiconductor.", "Its moment on Yb probably comes from its 4f states lying too high, since divalent Yb has none."]}, "run_times": {"this_property": ["r²SCAN+rVV10 relaxation in a fixed cell, 7 runs (14 atoms, 280 k-points, spin-polarised): from 9.2 min (3 steps) to 17 min (6 steps) on 16 vCPUs (AMD EPYC), summing to 91 min."]}}